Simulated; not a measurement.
{"formula": "BiGaTeO6", "space_group": "P312", "property": "vacancy", "of": {"defect": "O vacancy", "charge": 0}, "method": {"name": "r²SCAN supercell, relaxed in a fixed cell", "program": "dft", "known_error": "In 25 pure metals the vacancy's energy was 0.3 eV from the measured one on average and up to 1.1 eV off, and O's in twelve oxides 0.8 eV and up to 1.9; no alloy or metallic compound was checked, and of magnetic compounds only two oxides, whose O vacancies were 0.3 and 0.9 eV too high."}, "notes": ["It is in a supercell of 72 atoms that repeats every 10.0 Å.", "In the compound the chemical potential of O is at most its element's, and wherever it is lower, the vacancy costs less by as much.", "Only the neutral defect was calculated, though in a crystal with a gap a charged one may cost less.", "The values leave out spin–orbit coupling.", "The remaining notes are on the crystal's structure and ground state.", "With spin–orbit coupling a gap in r²SCAN is usually too narrow, so it needn't be nearer the real one than the gap without."], "values": {"formation_energy_with_its_atom_put_in_its_element_eV": 2.75, "the_same_with_no_atom_moved_eV": 3.95, "element_as": "O₂ molecules", "change_of_net_moment_muB": 0.0}, "structure": {"cell": {"a": 5.163, "c": 5.01}, "sites": [["Bi", "1a", 0, 0, 0], ["Ga", "1d", "1/3", "2/3", 0.5], ["Te", "1f", "2/3", "1/3", 0.5], ["O", "6l", 0.3741, 0.0073, 0.2854]], "relaxed_in": "r²SCAN", "starting_structure": "a calculated one from the Open Quantum Materials Database"}, "ground_state": {"method": "r²SCAN", "program": "dft", "energy_above_hull_meV_per_atom": 0, "magnetic_order": "none"}, "notes_on_the_results": {"notes": ["Relaxing moves the nearest atoms: 1 Te by 0.20 Å inwards; 1 Ga by 0.32 Å outwards.", "The crystal's gap in r²SCAN is 2.84 eV, and the vacancy leaves no level deep in it, and no free electrons or holes. Its filled levels lie in the valence band or near it, so any electrons that it frees lie that low, which doesn't rule out a deep donor.", "A learned potential (PET-OMat) gave DFT its first guess, and found no other low minimum by pushing the atoms around this vacancy. From the undistorted crystal, DFT reached the same energy.", "The remaining notes are on the crystal's structure and ground state.", "Without spin–orbit coupling, a wide gap in r²SCAN of an oxide of Bi is typically within about 10% of the measured edge of absorption."]}, "run_times": {"this_property": ["The learned potential PET-OMat, relaxations of a supercell with a vacancy (71 atoms, 1 defect position): 43 s on 16 vCPUs (Intel Xeon).", "r²SCAN relaxation in a fixed cell, 3 runs (2×2×2 k-mesh): from 33 s (72 atoms, 6 steps) to 39 s (71 atoms, 8 steps) on 16 vCPUs (AMD EPYC), summing to 1.8 min.", "r²SCAN single point, 6 runs (71 atoms): from 19 s (2×2×2 k-mesh) to 62 s (3×3×3 k-mesh) on 16 vCPUs (AMD EPYC), summing to 3.7 min.", "r²SCAN single point (9 atoms, 6×6×6 k-mesh): 11 s on 4 vCPUs (AMD EPYC).", "Together these used 1.7 vCPU-hours.", "Its runs, timed or not, include those on the perfect crystal, but not any shared ones behind its element's energy."]}}